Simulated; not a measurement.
{"formula": "Hf4NiSi", "space_group": "P4/mcc", "property": "magnetic ground state among collinear orders", "method": {"name": "r²SCAN", "program": "dft", "known_error": "On metals with no moment on V to Ni or in an f shell in our tests, it told rightly whether a magnet has a net moment or is an antiferromagnet in 4 of 7, gave moments to 7 of 18 that have no magnetic order, and made weak magnets' moments several times too large. Its competing phases and elements may have used any of our builds. Put on one zero, their energies agreed within 0.13 meV per atom in nine of ten, but about one magnetic run in fifty ended in another state."}, "notes": ["The moments are spins alone, and a site's is that within a sphere whose radius is about 0.4 of its atom's shortest bond.", "The values with spin–orbit coupling rest on a further run, with no atom moved and the spins started along c. All the others leave it out."], "caution": "Some of these results are doubtful; see the notes after them.", "structure": {"cell": {"a": 6.48, "c": 5.207}, "sites": [["Hf", "8m", 0.1555, 0.3352, 0], ["Ni", "2a", 0, 0, 0.25], ["Si", "2c", 0.5, 0.5, 0.25]], "relaxed_in": "r²SCAN", "starting_structure": "a calculated one from the Alexandria database"}, "values": {"magnetic_order": "ferromagnetic", "kind_of_order_is_decided_in_this_method": false, "net_moment_μB_per_formula_unit": 0.43, "magnetisation_T": 0.045, "site_moments_μB": {"Hf": 0.05}, "spin_polarisation_at_fermi_level_percent": -9, "with_spin_orbit": {"net_spin_moment_μB_per_formula_unit": 0.25}, "without_it_on_the_same_k_points": {"net_spin_moment_μB_per_formula_unit": 0.34}}, "ground_state": {"method": "r²SCAN", "program": "dft", "energy_above_hull_meV_per_atom": 40}, "notes_on_the_results": {"notes": ["The polarisation is averaged over about 0.1 eV, and is negative since it favours the minority spin.", "The magnetic order is undecided, since a rougher run with opposed spins, which are slight within the atomic spheres, ended near or below parallel spins and wasn't followed up. The values are for the lowest of the other states. DFT often gives a metal weak moments that the real one lacks, so this one's may not be real.", "No state is clearly lower than this one, of those found from eight collinear starts. One rougher run, whose opposed spins are slight within the atomic spheres, ended 1.1 meV per Hf below parallel spins, and isn't counted among the other states."]}}